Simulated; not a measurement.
{"formula": "ZrRuB4", "space_group": "Cmmm", "property": "Bader charges", "method": {"name": "r²SCAN, with Bader's analysis of the density", "program": "our DFT code", "known_error": "In our tests on over 100 crystals, our DFT code's and VASP's mean charges of an element differed by 0.01 e in the median, and by about 0.3 e at most, in perchlorates, where our DFT code's match a calculation with all the electrons."}, "notes": ["Sites are numbered by element in the order of the structure's list, and are given only where an element's atoms differ by 0.05 e or more.", "A Bader charge is not an oxidation state: in a salt it's usually smaller, and in an alloy it also counts how the atoms share the space.", "Our own script averages the atoms' charges, and gives any maximum of the density on a bond between two like atoms of a non-metal or metalloid to those atoms.", "Electrons between the atoms, as in an electride, count as an atom's unless the density has a maximum there."], "structure": {"cell": {"a": 7.235, "b": 9.196, "c": 3.43}, "sites": [["Zr", "4i", 0, 0.2006, 0], ["Ru", "4g", 0.3106, 0, 0], ["B", "4h", 0.1181, 0, 0.5], ["B", "4j", 0, 0.4062, 0.5], ["B", "8q", 0.2217, 0.3391, 0.5]], "relaxed_in": "r²SCAN", "starting_structure": "a calculated one, made by putting other elements into a structure from the Materials Project or the Crystallography Open Database and relaxing it with the learned potential PET-OMat"}, "values": {"mean_charges_e": {"Zr": 1.91, "Ru": -0.05, "B": -0.47}, "charges_of_unlike_sites_e": {"B1": -0.49, "B2": -0.51, "B3": -0.43}, "mean_basin_volumes_Å3": {"Zr": 11.8, "Ru": 13.4, "B": 8.0}}, "ground_state": {"method": "r²SCAN", "program": "our DFT code", "energy_above_hull_meV_per_atom": 30, "magnetic_order": "none"}, "run_times": {"this_property": ["Our DFT code, r²SCAN single point with Bader charges (12 atoms, 784 k-points): 40 s on 4 vCPUs (AMD EPYC)."]}}